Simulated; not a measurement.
{"step": "Al(C2H5)Cl2* → AlCl2* + C2H5*", "face": "η₂-CuAl(001)", "about": "Part of a network of reactions for the thermal atomic layer deposition of CuAl on itself. The slab was cut from the crystal at rev-vdW-DF2's lattice (a = 12.064, b = 4.085, c = 6.914 Å), and is 11.3 Å thick, with its lowest 70% of atoms held and Al and Cu outermost. That cell is monoclinic, with β = 124.9°. In rev-vdW-DF2 it had the lowest surface energy of 43 endings of 6 low-index faces that aren't polar, each in its smallest cell, at chemical potentials midway between those of the film's equilibria with its two neighbouring solids. In rev-vdW-DF2's tests of this slab with Cl, CO and an adatom, a finer k-mesh than the energies' moved an energy of adsorption by up to 0.02 eV (1.6%), a wider cell (where the site was the same) by 0.01 eV (1.1%), and more held layers by 0.05 eV (3.6%), where the percentages are of those energies' mean size. The film is taken to be this form of the crystal, though it may grow in another, or be amorphous.", "method": "Plane-wave PAW DFT in our DFT code. rev-vdW-DF2 made the structures and vibrations, from starts that learned potentials proposed, and r²SCAN+rVV10, optB88-vdW and RPBE are single points on those structures. optB88-vdW is close kin to rev-vdW-DF2, so their agreement shows little, and RPBE has no dispersion, so it binds large fragments too weakly. A star marks what is adsorbed. Each fragment is alone in its cell on a clean face, where a film that grows is crowded and rough. Energies are electronic, with no zero-point energy unless they say so. The slab is Al60Cu55, with its lowest 80 atoms held, in a cell of 1.23 nm² by 27.5 Å, with a dipole correction. Its k-mesh is 2×2 shifted for structures and 3×3 shifted for energies, which are extrapolated from a Gaussian smearing of 0.2 eV. Each energy had a search for lower electronic states. rev-vdW-DF2's also tested for a magnet, and the other methods have spin only where it found one. Wavenumbers are with the slab held still, so by the reduced mass the stretch of a bond to one of its atoms is too low, by up to about half where that atom is much the lighter. Reactants and products are each at their lowest found, and apart, from runs that aren't among those timed here. Free molecules and solids were relaxed in rev-vdW-DF2 too, in cells and meshes of their own, and each method has one cutoff for them and the slab. Atoms count as bonded within 1.22 times the sum of their covalent radii plus 0.1 Å, and hollows of different stacking aren't told apart.", "search": "The learned potential PET-MAD began 18 scans and 40 guesses with the bonds half made, and refined the lowest, which it also tried at 24 other places. Another learned potential climbed from 32 copies of the lowest tops. DFT tried 3 of the lowest paths, and a lower one may exist. Moves between sites and conformers are taken to be faster than the step. One calculator jumped between all these structures, which is the likely cause of any warning on its trajectory's energy.", "known_errors": ["Against 15 barriers of small molecules on Ru, Rh, Ir and NiAl, derived from measurements (three are those of functionals that match molecular beams, one of them RPBE), the mean absolute error was 0.41 eV (46% of the mean size) in rev-vdW-DF2, 0.50 (55%) in r²SCAN+rVV10, 0.35 (39%) in optB88-vdW and 0.16 (18%) in RPBE. On average rev-vdW-DF2 put the 7 from the gas 0.56 eV (77%) too low, the 5 splittings on the surface 0.29 eV (31%) too low and the 3 recombinations 0.28 eV (22%) too high. In rev-vdW-DF2, 29 differences between them of over 0.2 eV (0.87 on average) were 58% off, and 86% had the right sign. So rev-vdW-DF2 missed our pass mark (0.2 eV and 25%, with differences under 50% off and 85% right in sign). RPBE met it. Trends between faces are barely tested. No measured case had a halogen, a precursor or a large ligand, or was on Mo or a silicide.", "In all 26 whole reactions that were checked against tabulated enthalpies (of metal halides, carbonyls and RuO₄), all four methods put the way from the gaseous precursor to the film too far uphill, by a mean 1.6 to 1.9 eV a molecule (47% to 57% of the mean size). Their spread doesn't show this error, and how it's shared among the steps is unknown.", "A random 162 steps were searched again on PET-MAD alone, about three times as hard and from another seed. In rev-vdW-DF2 its top was over 0.1 eV lower (about 14% of a typical barrier) in 24, and that much higher in 11. Only 10 of the lower ones were converged saddles that lead to the products, and those were at most 0.5 eV lower.", "As a test of the program alone, VASP made r²SCAN+rVV10 single points on the same structures for 1099 steps of smaller fragments without spin. Its barriers differed from our DFT code's by a mean 0.004 eV (0.6% of their mean size), and by at most 0.03."], "outcome": "The top is a saddle that was converged on DFT's forces, with a negative curvature along its mode. DFT relaxations from its two sides gave the structures before and after it. Those could stop at 0.05 eV/Å, so either may be a shelf and no true minimum.", "top_above_the_reactants_eV": {"rev-vdW-DF2": 0.62, "r²SCAN+rVV10": 0.67, "optB88-vdW": 0.62, "RPBE": 0.73, "range": "0.11 eV, 17% of their mean size (0.05 eV without RPBE)"}, "top_above_the_free_molecule_eV": {"rev-vdW-DF2": -1.52, "r²SCAN+rVV10": -1.65, "optB88-vdW": -1.6, "RPBE": -0.5, "range": "1.15 eV, 87% of their mean size (0.13 eV without RPBE)", "signs": "agree"}, "reaction_energy_eV": {"rev-vdW-DF2": 0.23, "r²SCAN+rVV10": 0.35, "optB88-vdW": 0.22, "RPBE": 0.4, "range": "0.18 eV, 60% of their mean size (0.13 eV without RPBE)", "signs": "agree"}, "rates": {"about": "By transition-state theory, at kT/h over the highest in free energy of the top and the two sides, with no tunnelling, diffusion or count of equivalent paths. Where two fragments meet, a constant is per site, and is to be multiplied by both coverages. The adsorbate's atoms vibrate harmonically on a rigid slab, with imaginary modes and those under 50 cm⁻¹ raised to that, which understates the entropy of what is loosely bound.", "°C": [200, 300, 400], "forward": {"rev-vdW-DF2_zero_point_change_to_the_top_eV": -0.03, "rev-vdW-DF2_prefactor_over_the_top_at_300_°C_per_s": "2.2e+12", "log10_rate_constant_per_s": {"rev-vdW-DF2": [6.0, 7.2, 7.9], "r²SCAN+rVV10": [5.6, 6.8, 7.6], "optB88-vdW": [6.0, 7.1, 7.9], "RPBE": [4.9, 6.2, 7.1], "range": [1.1, 1.0, 0.8], "range_without_RPBE": [0.4, 0.4, 0.3]}}, "backward": {"rev-vdW-DF2_zero_point_change_to_the_top_eV": -0.01, "rev-vdW-DF2_prefactor_over_the_top_at_300_°C_per_s": "2.8e+12", "log10_rate_constant_per_s": {"rev-vdW-DF2": [8.3, 9.0, 9.6], "r²SCAN+rVV10": [9.1, 9.7, 10.1], "optB88-vdW": [8.2, 9.0, 9.5], "RPBE": [9.0, 9.6, 10.0], "range": [0.9, 0.7, 0.6], "range_without_RPBE": [0.9, 0.7, 0.6]}}, "from_the_gas": {"about": "Of an ideal gas that is trapped at every collision, and then either leaves or takes this step, on 15 sites a nm².", "collisions_per_site_and_s_at_10_Pa": [7200.0, 6500.0, 6000.0], "log10_chance_per_collision": {"rev-vdW-DF2": [0.0, 0.0, 0.0], "r²SCAN+rVV10": [0.0, 0.0, 0.0], "optB88-vdW": [0.0, 0.0, 0.0], "RPBE": [-0.6, -1.3, -1.8], "range": [0.6, 1.3, 1.8], "range_without_RPBE": [0.0, 0.0, 0.0]}}}, "in_rev-vdW-DF2": {"apart": {"Al(C2H5)Cl2*": "Al to 2 Al and 1 Cu; Cl to 1 Al (×2)", "AlCl2*": "Al to 3 Al and 2 Cu; Cl to 1 Al (×2)", "C2H5*": "C to 1 Al"}, "along_the_path": {"before": {"eV_against_the_top_on_the_structures_mesh": -0.03, "parting_Al1–C2_Å": 2.17, "bonded": "Al to 2 Al and 1 Cu; C to 1 Al; Cl to 1 Al"}, "top": {"eV_against_the_top_on_the_structures_mesh": 0.0, "parting_Al1–C2_Å": 2.63, "bonded": "Al to 2 Al and 1 Cu; C to 1 Al; Cl to 1 Al"}, "after": {"eV_against_the_top_on_the_structures_mesh": -0.04, "parting_Al1–C2_Å": 3.55, "bonded": "Al to 2 Al and 1 Cu; C to 1 Al; Cl to 1 Al"}}, "at_the_top": {"bonds_to_the_slab_Å": {"Al1–Cu(s)": [2.31], "Al1–Al(s)": [2.9, 2.97], "C2–Al(s)": [2.06], "Cl10–Al(s)": [2.46]}, "own_bonds_Å": {"C2–C5": 1.53, "Al1–Cl9": 2.13, "Al1–Cl10": 2.3}, "bader_charge_e": -0.52, "bader_charges_e": {"Al1": 1.92, "C2": -0.7, "C5": 0.02, "Cl9": -0.8, "Cl10": -0.87}, "work_function_eV": {"clean": 4.09, "with_it": 4.48}, "d_band_centre_of_the_bonded_atoms_when_clean_eV": -3.45, "largest_move_of_a_slab_atom_Å": 0.32, "wavenumbers_cm-1": "64i 49 53 75 86 114 133 158 173 200 218 230 339 409 514 523 857 931 981 1148 1168 1355 1398 1433 1439 2790 2901 2904 2952 2979", "structure_Å": "Al1 0.00 0.00 2.17; C2 2.42 1.02 2.30; H3 2.02 0.31 3.06; H4 3.50 0.80 2.39; C5 2.14 2.46 2.76; H6 2.28 2.60 3.84; H7 2.82 3.16 2.25; H8 1.11 2.78 2.53; Cl9 -0.73 0.74 4.03; Cl10 0.39 -2.24 2.46; Al(s) 0.68 -1.95 0.04; Cu(s) -0.36 0.33 -0.09; Al(s) 2.15 0.57 0.31"}}, "notes": ["No barrier was sought between the gas and its adsorbed state."], "run_times": ["a search for a fragment's poses with the learned potential PET-MAD (125 atoms): 1,154 s on 16 vCPUs (AMD EPYC).", "a search for a step's saddles with the learned potential PET-MAD (125 atoms): 2,450 s on 16 vCPUs (AMD EPYC).", "rev-vdW-DF2 search for a saddle and its ends in our DFT code, with the learned potential PET-MAD choosing the steps (125 atoms): 1,408 s on 16 vCPUs (Intel Xeon).", "rev-vdW-DF2 relaxation of a slab in our DFT code (115 atoms): 109 s on 16 vCPUs (Intel Xeon).", "rev-vdW-DF2 single point on a slab in our DFT code, with a search for lower electronic states, 3 runs (115 to 125 atoms): 61 to 741 s each on 16 vCPUs (Intel Xeon).", "r²SCAN+rVV10 single point on a slab in our DFT code, with a search for lower electronic states, 2 runs (115 to 125 atoms): 171 to 256 s each on 16 vCPUs (AMD EPYC).", "optB88-vdW single point on a slab in our DFT code, with a search for lower electronic states, 2 runs (115 to 125 atoms): 144 to 266 s each on 16 vCPUs (Intel Xeon).", "RPBE single point on a slab in our DFT code, with a search for lower electronic states, 2 runs (115 to 125 atoms): 43 to 59 s each on 16 vCPUs (AMD EPYC).", "searches for saddles and their ends with a learned potential, and not DFT (125 atoms): 22 s on one shared H100.", "rev-vdW-DF2 force constants of an adsorbate by finite differences in our DFT code, 2 runs (125 atoms): 1,003 to 1,840 s each on 16 vCPUs (Intel Xeon)."]}